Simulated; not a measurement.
{"formula": "CoIn2SnO6", "space_group": "R3", "property": "infrared spectrum", "method": {"name": "r²SCAN+U (U = 2.3 eV on Co), from the harmonic vibrations at Γ and the Born charges, with those charges from Berry phases, and with the electronic permittivity in HSE06", "program": "dft", "known_error": "In our tests of r²SCAN on 200 measured infrared and Raman lines of 41 crystals, half of the frequencies were within 1.6% and nine in ten within 7%, soft ones worst, but no intensity was compared with a measurement; none of those tests was on a magnet."}, "notes": ["In our tests HSE06's electronic permittivity was 5% below the measured one in MnO, and 7 to 25% below PBEsol+U's in four oxides.", "By symmetry, the optical modes are 9A + 9E, seen in both Raman and infrared spectra.", "Only a few kinds of bond are examined in naming a mode's motion, so it may also stretch others.", "The magnetic order has less symmetry than the atoms, and the modes are averaged over its domains, so any splitting that it causes is left out.", "The lines are at their harmonic, transverse frequencies. Stability away from Γ wasn't calculated. Intensities are areas, averaged over directions and for a mole of the formula as it's written. A relative one has the largest as 100. Brackets give the direction of the field that is absorbed. Only the main shares of the kinetic energy are given.", "The values leave out spin–orbit coupling.", "The remaining notes are on the crystal's structure and ground state.", "In our tests on oxides, the gap in r²SCAN with a U missed measured ones by 0.5 eV on average, and was about as often too wide as too narrow.", "r²SCAN+U can choose the wrong magnetic order, or give one to a crystal that really has none."], "values": {"infrared_active_lines": 18, "strongest_line_cm-1": 443, "its_intensity_km_per_mol": 2370, "total_intensity_km_per_mol": 6624, "highest_polar_longitudinal_frequency_cm-1": 651, "lines": [{"frequency_cm-1": 129, "symmetry": "A (∥ c)", "relative_intensity": 0, "raman_active": true, "kinetic_energy": "In 60%, Sn 19%, Co 18%"}, {"frequency_cm-1": 173, "symmetry": "A (∥ c)", "relative_intensity": 0, "raman_active": true, "kinetic_energy": "Co 46%, In 40%"}, {"frequency_cm-1": 174, "symmetry": "E (⊥ c)", "relative_intensity": 0, "raman_active": true, "kinetic_energy": "In 83%"}, {"frequency_cm-1": 199, "symmetry": "E (⊥ c)", "relative_intensity": 0, "raman_active": true, "kinetic_energy": "Co 44%, In 30%, Sn 21%"}, {"frequency_cm-1": 227, "symmetry": "A (∥ c)", "relative_intensity": 26, "raman_active": true, "kinetic_energy": "In 39%, O 32%, Co 21%"}, {"frequency_cm-1": 235, "symmetry": "E (⊥ c)", "relative_intensity": 3, "raman_active": true, "kinetic_energy": "Co 32%, In 26%, Sn 24%"}, {"frequency_cm-1": 271, "symmetry": "E (⊥ c)", "relative_intensity": 5, "raman_active": true, "kinetic_energy": "O 89%"}, {"frequency_cm-1": 299, "symmetry": "A (∥ c)", "relative_intensity": 30, "raman_active": true, "kinetic_energy": "O 53%, Sn 33%"}, {"frequency_cm-1": 314, "symmetry": "E (⊥ c)", "relative_intensity": 43, "raman_active": true, "kinetic_energy": "O 89%"}, {"frequency_cm-1": 390, "symmetry": "A (∥ c)", "relative_intensity": 0, "raman_active": true, "kinetic_energy": "O 99%"}, {"frequency_cm-1": 395, "symmetry": "E (⊥ c)", "relative_intensity": 17, "raman_active": true, "kinetic_energy": "O 94%"}, {"frequency_cm-1": 443, "symmetry": "E (⊥ c)", "relative_intensity": 100, "raman_active": true, "kinetic_energy": "O 90%", "motion": "stretches Sn–O and Co–O"}, {"frequency_cm-1": 473, "symmetry": "A (∥ c)", "relative_intensity": 22, "raman_active": true, "kinetic_energy": "O 97%"}, {"frequency_cm-1": 500, "symmetry": "E (⊥ c)", "relative_intensity": 15, "raman_active": true, "kinetic_energy": "O 96%"}, {"frequency_cm-1": 511, "symmetry": "A (∥ c)", "relative_intensity": 12, "raman_active": true, "kinetic_energy": "O 96%", "motion": "stretches Sn–O and Co–O"}, {"frequency_cm-1": 578, "symmetry": "A (∥ c)", "relative_intensity": 0, "raman_active": true, "kinetic_energy": "O 100%"}, {"frequency_cm-1": 601, "symmetry": "E (⊥ c)", "relative_intensity": 5, "raman_active": true, "kinetic_energy": "O 97%", "motion": "stretches Sn–O"}, {"frequency_cm-1": 631, "symmetry": "A (∥ c)", "relative_intensity": 2, "raman_active": true, "kinetic_energy": "O 99%", "motion": "stretches Sn–O"}]}, "structure": {"cell": {"a": 5.403, "c": 14.301}, "sites": [["Co", "3a", 0, 0, 0], ["In", "3a", 0, 0, 0.2167], ["In", "3a", 0, 0, 0.718], ["Sn", "3a", 0, 0, 0.5067], ["O", "9b", 0.012, 0.7123, 0.6056], ["O", "9b", 0.0205, 0.3131, 0.1075]], "relaxed_in": "r²SCAN+U (U = 2.3 eV on Co)", "starting_structure": "a calculated one from the Alexandria database"}, "ground_state": {"method": "r²SCAN+U", "program": "dft", "energy_above_hull_meV_per_atom": 26, "magnetic_order": "antiferromagnetic"}, "notes_on_the_results": {"notes": ["The Born charges, as means over directions and each element's atoms, are 2.32 for Co, 3.37 for In, 4.02 for Sn and −2.18 for O. A line's dipole needn't follow from the mean Born charges, since their principal values run from −2.69 to −1.63 for O."]}, "run_times": {"this_property": ["r²SCAN+U finite-difference Γ-point phonons with their ground state (20 atoms, 90 k-points, spin-polarised): 25 min on 16 vCPUs (AMD EPYC).", "r²SCAN+U single point with Berry-phase polarisation, 61 runs (20 atoms, 245 k-points, spin-polarised): 33 s to 3.2 min each on 16 vCPUs, summing to 67 min.", "HSE06 single point (20 atoms, 36 k-points, spin-polarised): 11 min on 16 vCPUs (AMD EPYC).", "HSE06 DFPT permittivity and Born charges with their ground state (20 atoms, 36 k-points, further k-points of its own for the field's response, spin-polarised): 22 min on 32 vCPUs (Intel Xeon).", "Together these used 39 vCPU-hours."]}}